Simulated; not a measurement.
{"reaction": "[Zn(H₂O)₆]²⁺ + C₇H₅N₂⁻ ⇌ [Zn(C₇H₆N₂)(OH)(H₂O)₂]⁺ + 3 H₂O", "what": "Binding of C₇H₅N₂⁻, to give Zn(II) with 1 × benzimidazole, at a net charge of +1", "ligand": {"name": "benzimidazole", "as_a_neutral_molecule": "C₇H₆N₂", "SMILES_without_its_movable_protons,_and_with_its_donors_numbered": "c12ccccc1[n-:1]c[n:2]2"}, "about": "An equilibrium in water at 25 °C and infinite dilution, of the sort that decides what wet etches, cleans and polishes dissolve and keep in solution. A complex here has one central atom, and is given in its lowest form found, with whatever number of bound waters that has. Ions and ligands are crossed to fill series, so many of these species would really precipitate, polymerise or react further, or form too slowly to be seen, and none of that is considered.", "series": ["Binding of C₇H₅N₂⁻, to give M(II) with 1 × benzimidazole, at a net charge of +1", "Binding of L, with a charge of −1, to give Zn(II) with 1 × L, at a net charge of +1", "Binding of C₇H₅N₂⁻, to give Zn(II) with n × benzimidazole, at a net charge of +2 − n"], "method": {"solvent": "There are two models of the water, both inside a continuum. The fuller one gives each solute 12 explicit outer waters, beyond any that are bound to its centre. The other has no outer waters. The continuum has no hydrogen bonds, and hydrates small or highly charged ions too weakly, so without outer waters a reaction that neutralises charge is often too favourable by many powers of ten.", "structures": "The learned potential OrbMol-v2, with a cheap continuum and corrections from DFT, searched the number of bound waters, the donors, the protons' places, the shape and the conformation. The lowest forms were then relaxed in B3LYP-D4 by PySCF, in C-PCM water with SMD's radii, with def2-SVP on H to F, def2-TZVP on heavier atoms (less the main groups' f functions), and diffuse functions on N, chalcogens and halogens. They were ranked by their free energy in ωB97M-V, the main method, less 8 kJ/mol for each bound water, which is our estimate of its gain from outer waters. The lowest was given outer waters, as were any close second and any likely form with one or two more bound waters, which may last only among outer ones. The lowest of those was then taken, by that method and the potential's vibrations, or by DFT's own where those were in doubt. It's used in every method. The model with no outer waters uses the form from which that cluster was begun, which needn't be its own lowest. Except under its clusters, a species is described below as it is with no outer waters.", "outer_waters": "The learned potential searched about 250 arrangements of the outer waters on that form, and B3LYP-D4 relaxed the whole of the likeliest cluster in which the solute keeps its protons and ligands. Its vibrations are from one-sided differences of DFT's forces, less the potential's estimate of their anharmonic error. A solute X has the chemical potential of X(H₂O)₁₂, less that of (H₂O)₁₂ at a twelfth of the liquid's concentration. One minimum so stands for the liquid's many arrangements. Bound waters may come off as it relaxes, which leaves more than 12 outer ones, and those further ones are subtracted at water's own chemical potential. The solute's conformation isn't searched again among the waters, so it may keep an inner hydrogen bond that they would really open. A free ligand, or an ion with only water's ligands, usually has the mean of two or three independent searches. Any CCSD(T) value with outer waters is ωB97M-V's, plus what CCSD(T) changes in the reaction without them, in which each proton is for this counted as H₃O⁺ less H₂O. There is none if a species has another form among the waters.", "free_energies": "All methods share the terms for nuclear motion: a rigid rotor with B3LYP-D4's unscaled harmonic vibrations, from differences of its forces, with Grimme's free-rotor entropy for modes under about 100 cm⁻¹. Small imaginary wavenumbers, which waters' nearly free turns often give, count as real. The terms include the spin's multiplicity and the symmetry number, which for a complex and its clusters is that of its donors on the nearest ideal polyhedron, halved if it's chiral and its ligand isn't. A linear complex has the whole molecule's, if that is larger. Other forms, conformers and orbital degeneracy aren't counted. Solutes are at 1 mol/L, and water is the pure liquid.", "energies": "Final energies are single points by PySCF, in the def2-TZVPD basis with density fitting, in SMD's continuum of water at 25 °C, with SMD18's radii for Br and I and at least 2 Å for each metal. Elements past Kr have def2's scalar-relativistic core potentials, and there is no other relativity, no spin–orbit coupling and no counterpoise correction. The second continuum is C-PCM, with 1.2 times the van der Waals radii (1.32 Å for H, and at least 2.4 Å for metals) and no surface tensions. The values in a vacuum are on the same structures. There most ions with two or more negative charges don't bind their last electrons, which only the basis holds in. CCSD(T) is a composite estimate of its basis limit in a vacuum, with ωB97M-V's solvation energy added: Hartree–Fock in quadruple zeta, MP2's correlation extrapolated from triple and quadruple zeta (both by PySCF), and Psi4's DLPNO-CCSD(T) less its local MP2 in triple zeta, with its normal cut-offs, but for a tight one on pairs and looser ones on triples. The bases are jun-cc-pV(n+d)Z for H, B to F and Al to Cl, cc-pwCVnZ for the d block, and aug-cc-pwCVnZ less its highest diffuse shell for the heavier p block, with core potentials from Cu on. The d block's outer cores and the heavier p block's d shells are correlated, and other cores are frozen. On 14 small reactions of ours, the local approximation was 0.014 eV (0.6% of their mean size) from canonical CCSD(T) on average, and at most 0.04 eV (3%), and bound every complex a little too weakly.", "water": "With outer waters, a water molecule's chemical potential is the step from (H₂O)₁₂ to (H₂O)₁₃, by the means of about 16 searches of each. Without them, it's that of one molecule in the continuum, at 55.34 mol/L.", "properties": "Charges, spins and Wiberg's bond orders are of ωB97M-V's orbitals in SMD, in intrinsic atomic orbitals that are built on the free atoms' Hartree–Fock orbitals. The frontier levels are that calculation's too, where the lowest empty one is often a diffuse state, and the dipole is about the centre of mass.", "tests": "Of 464 species that were searched again with twice the starts, 13 came out over 14 kJ/mol lower with outer waters, which is 2.5 powers of ten in a constant, and 13 as much higher. The largest fall was 25 kJ/mol. Of 925 searches of outer waters on ions that had several, 1 ended over 25 kJ/mol above their middle one, or the lower of two. Such a stray is left out, but wouldn't be noticed in a complex with a ligand, which nearly always has only one. In 189 reactions with no outer waters, ωB97M-V/def2-QZVPPD was 2.9 kJ/mol from the main method on average (4.2% of their free energies' mean size). In 189 reactions with no outer waters, ωB97M-V by Psi4 was 0.9 kJ/mol from the main method on average (1.3% of their free energies' mean size).", "runs": "The runs below include those on rival forms, whose warnings needn't apply to the forms that are used."}, "results": [{"model": "with 12 outer waters", "equation": "[Zn(H₂O)₆]²⁺ + C₇H₅N₂⁻ ⇌ [Zn(C₇H₆N₂)(OH)(H₂O)₂]⁺ + 3 H₂O", "known_error": "Against 553 binding constants that were measured, or follow from measured constants, ωB97M-V's values with 12 outer waters were 2.5 powers of ten off on average (50% of their mean size), with a mean error of +1.8. The other methods' average misses were: PBE0-D3(BJ) 3.3, r²SCAN-D4 2.9, CCSD(T) 2.5 (on 131). Between like-charged cases that differ only in the ion or the ligand, the 2741 changes were off by 67% of their measured mean size, and 92% of the 1754 of a power of ten or more had the right sign. Within one oxidation state, the 2708 changes were off by 67% of their measured mean size, and 92% of the 1736 of a power of ten or more had the right sign. The check of ωB97M-V, whose marks were 2 powers of ten, 50% and 85%, was missed. For the 270 with a ligand that we class, like this one, as binding by one donor, the mean error was +0.3, with a standard deviation of 1.9. For the 137 with this case's charges, the mean error was +1.3, with a standard deviation of 2.0. For the 45 with this ion, the mean error was +2.7, with a standard deviation of 2.1. Too few have this ligand to give an error for those.", "scatter": "Independent searches of one solute's outer waters scatter by about 6 kJ/mol, which here is a standard deviation of about 1.3 in the value.", "log₁₀ K of binding": {"ωB97M-V": 9.6, "PBE0-D3(BJ)": 12.9, "r²SCAN-D4": 9.6, "CCSD(T)": 11.9}, "agreement": "The 4 methods agree in sign, and span 3.3, or 34% of ωB97M-V's value. They share the structures and the model of the water, whose errors aren't in that spread."}, {"model": "with no outer waters", "equation": "[Zn(H₂O)₆]²⁺ + C₇H₅N₂⁻ ⇌ [Zn(C₇H₆N₂)(OH)(H₂O)₂]⁺ + 3 H₂O", "known_error": "Against 553 binding constants that were measured, or follow from measured constants, ωB97M-V's values with no outer waters were 9.3 powers of ten off on average (185% of their mean size), with a mean error of +9.3. The other methods' average misses were: PBE0-D3(BJ) 10.0, r²SCAN-D4 10.1, LC-ωPBE-D3(BJ) 10.4, CCSD(T) 9.1 (on 188). Between like-charged cases that differ only in the ion or the ligand, the 2741 changes were off by 121% of their measured mean size, and 93% of the 1754 of a power of ten or more had the right sign. Within one oxidation state, the 2708 changes were off by 120% of their measured mean size, and 93% of the 1736 of a power of ten or more had the right sign. The check of ωB97M-V, whose marks were 2 powers of ten, 50% and 85%, was missed. For the 270 with a ligand that we class, like this one, as binding by one donor, the mean error was +6.9, with a standard deviation of 5.1. For the 137 with this case's charges, the mean error was +7.7, with a standard deviation of 4.2. For the 45 with this ion, the mean error was +8.0, with a standard deviation of 5.3. Too few have this ligand to give an error for those.", "log₁₀ K of binding": {"ωB97M-V": 11.6, "PBE0-D3(BJ)": 13.4, "r²SCAN-D4": 10.6, "LC-ωPBE-D3(BJ)": 16.4, "CCSD(T)": 13.9}, "agreement": "The 5 methods agree in sign, and span 5.8, or 50% of ωB97M-V's value. They share the structures and the model of the water, whose errors aren't in that spread.", "in_another_continuum": {"ωB97M-V in C-PCM": 13.3}}], "free_energy's_parts_kJ_per_mol": {"ωB97M-V energy in a vacuum": -756.5, "ωB97M-V SMD solvation": 729.1, "B3LYP-D4 nuclear motion, with spin and symmetry": -39.0, "total with no outer waters": -66.3, "ωB97M-V change to the model with outer waters": 11.8, "total with 12 outer waters": -54.5}, "species": [{"species": "[Zn(H₂O)₆]²⁺", "spin": "singlet", "coordination_number": 6, "shape": "octahedral", "bonds_to_the_centre": [{"donor": "H₂O", "B3LYP-D4_lengths_Å": [2.12, 2.12, 2.121, 2.125, 2.128, 2.128], "ωB97M-V_bond_orders": [0.11, 0.11, 0.11, 0.11, 0.11, 0.11]}], "ωB97M-V_charges_e": {"Zn": 1.58, "H₂O, on average": 0.07}, "most_positive_proton": {"on": "O", "ωB97M-V_charge_e": 0.436, "B3LYP-D4_bond_length_Å": 0.971}, "ωB97M-V_levels_eV": {"highest filled": -12.048, "lowest empty": 0.319}, "ωB97M-V_dipole_D": 6.14, "ωB97M-V_SMD_solvation_energy_kJ_per_mol": -912.2, "CCSD_T1_diagnostic": 0.0096, "B3LYP-D4_zero_point_energy_kJ_per_mol": 382.4, "B3LYP-D4_symmetric_stretch_of_the_bonds_to_the_centre_cm⁻¹": 347, "symmetry_number": 24, "searched": {"relaxations by the learned potential": 264, "constitutions ranked by DFT": 9, "forms that DFT began to relax": 6}, "other_forms": [{"form": "[Zn(H₂O)₅]²⁺", "spin": "singlet", "shape": "trigonal bipyramidal", "donors": {"H₂O": 5}, "free_energy_above_it_with_no_outer_waters_kJ_per_mol": {"ωB97M-V": 15.4, "PBE0-D3(BJ)": 12.4, "r²SCAN-D4": 18.5, "LC-ωPBE-D3(BJ)": 10.0}}], "its_clusters_with_outer_waters": [{"hydrogen_bonds_given_to_the_outer_waters": 12, "hydrogen_bonds_taken_from_them": 5, "ωB97M-V_charge_on_them_e": 0.56, "B3LYP-D4_bonds_to_the_centre_Å": {"H₂O": [2.102, 2.126, 2.15, 2.161, 2.169, 2.171]}, "ωB97M-V_chemical_potential_less_that_with_no_outer_waters_kJ_per_mol": -14.2}, {"hydrogen_bonds_given_to_the_outer_waters": 12, "hydrogen_bonds_taken_from_them": 5, "ωB97M-V_charge_on_them_e": 0.54, "B3LYP-D4_bonds_to_the_centre_Å": {"H₂O": [2.125, 2.137, 2.139, 2.141, 2.162, 2.184]}, "ωB97M-V_chemical_potential_less_that_with_no_outer_waters_kJ_per_mol": -15.3}, {"hydrogen_bonds_given_to_the_outer_waters": 11, "hydrogen_bonds_taken_from_them": 4, "ωB97M-V_charge_on_them_e": 0.56, "B3LYP-D4_bonds_to_the_centre_Å": {"H₂O": [2.119, 2.123, 2.126, 2.138, 2.162, 2.198]}, "ωB97M-V_chemical_potential_less_that_with_no_outer_waters_kJ_per_mol": -17.9}]}, {"species": "C₇H₅N₂⁻", "spin": "singlet", "ωB97M-V_most_negative_donor's_charge_e": -0.59, "ωB97M-V_levels_eV": {"highest filled": -7.773, "lowest empty": 1.339}, "ωB97M-V_dipole_D": 5.14, "ωB97M-V_SMD_solvation_energy_kJ_per_mol": -243.6, "CCSD_T1_diagnostic": 0.0125, "B3LYP-D4_zero_point_energy_kJ_per_mol": 276.9, "symmetry_number": 2, "searched": {"relaxations by the learned potential": 132, "constitutions ranked by DFT": 1, "forms that DFT began to relax": 1}, "its_clusters_with_outer_waters": [{"hydrogen_bonds_given_to_the_outer_waters": 0, "hydrogen_bonds_taken_from_them": 4, "ωB97M-V_charge_on_them_e": -0.35, "ωB97M-V_chemical_potential_less_that_with_no_outer_waters_kJ_per_mol": 1.7}, {"hydrogen_bonds_given_to_the_outer_waters": 0, "hydrogen_bonds_taken_from_them": 4, "ωB97M-V_charge_on_them_e": -0.36, "ωB97M-V_chemical_potential_less_that_with_no_outer_waters_kJ_per_mol": -5.1}, {"hydrogen_bonds_given_to_the_outer_waters": 0, "hydrogen_bonds_taken_from_them": 4, "ωB97M-V_charge_on_them_e": -0.35, "ωB97M-V_chemical_potential_less_that_with_no_outer_waters_kJ_per_mol": -8.3}]}, {"species": "[Zn(C₇H₆N₂)(OH)(H₂O)₂]⁺", "spin": "singlet", "coordination_number": 4, "shape": "tetrahedral", "bonds_to_the_centre": [{"donor": "ring N of C₇H₆N₂", "B3LYP-D4_lengths_Å": [1.99], "ωB97M-V_bond_orders": [0.2]}, {"donor": "OH", "B3LYP-D4_lengths_Å": [1.888], "ωB97M-V_bond_orders": [0.27]}, {"donor": "H₂O", "B3LYP-D4_lengths_Å": [2.084, 2.089], "ωB97M-V_bond_orders": [0.11, 0.11]}], "ωB97M-V_charges_e": {"Zn": 1.55, "C₇H₆N₂": 0.13, "H₂O, on average": 0.07, "OH": -0.82}, "the_ligands'_movable_protons_are_on": {"ring N": 1}, "most_positive_proton": {"on": "O", "ωB97M-V_charge_e": 0.442, "B3LYP-D4_bond_length_Å": 0.972}, "ωB97M-V_levels_eV": {"highest filled": -9.076, "lowest empty": 0.416}, "ωB97M-V_dipole_D": 14.12, "ωB97M-V_SMD_solvation_energy_kJ_per_mol": -334.2, "CCSD_T1_diagnostic": 0.0124, "B3LYP-D4_zero_point_energy_kJ_per_mol": 476.5, "symmetry_number": 1, "searched": {"relaxations by the learned potential": 176, "constitutions ranked by DFT": 16, "forms that DFT began to relax": 9}, "other_forms": [{"form": "[Zn(C₇H₆N₂)(OH)(H₂O)₃]⁺", "spin": "singlet", "shape": "trigonal bipyramidal", "donors": {"ring N of C₇H₆N₂": 1, "OH": 1, "H₂O": 3}, "the_ligands'_movable_protons_are_on": {"ring N": 1}, "free_energy_above_it_with_no_outer_waters_kJ_per_mol": {"ωB97M-V": 4.4, "PBE0-D3(BJ)": 7.9, "r²SCAN-D4": 1.9, "LC-ωPBE-D3(BJ)": 10.4}}, {"form": "[Zn(C₇H₅N₂)(H₂O)₅]⁺", "spin": "singlet", "shape": "octahedral", "donors": {"ring N of C₇H₅N₂": 1, "H₂O": 5}, "free_energy_above_it_with_no_outer_waters_kJ_per_mol": {"ωB97M-V": 18.9, "PBE0-D3(BJ)": 26.6, "r²SCAN-D4": 15.0, "LC-ωPBE-D3(BJ)": 38.5}}], "B3LYP-D4_harmonic_wavenumbers_cm⁻¹": "11 51 59 72 86 94 97 106 111 117 138 226 240 281 313 335 410 423 440 445 530 555 582 586 594 602 647 661 721 769 795 798 889 898 911 979 1000 1021 1027 1119 1142 1150 1216 1270 1304 1337 1409 1442 1491 1528 1548 1582 1585 1648 1681 3188 3197 3206 3213 3276 3592 3739 3742 3814 3815 3815", "B3LYP-D4_atoms_Å": "Zn 0.000 0.000 0.000; C -0.746 0.444 -4.126; C -1.449 0.068 -5.274; C -2.401 -0.938 -5.120; C -2.642 -1.545 -3.866; C -1.939 -1.166 -2.725; C -0.979 -0.156 -2.870; N -0.126 0.433 -1.939; C 0.582 1.341 -2.598; N 0.249 1.383 -3.902; H -1.259 0.540 -6.240; H -2.976 -1.266 -5.989; H -3.399 -2.329 -3.793; H -2.124 -1.632 -1.755; H 1.344 1.983 -2.159; O 0.552 -2.015 -0.030; O -1.354 0.324 1.275; O 1.805 0.902 0.524; H 0.665 2.005 -4.593; H 0.734 -2.414 0.837; H 1.324 -2.223 -0.582; H -1.097 -0.012 2.146; H 2.003 0.906 1.475; H 2.597 0.539 0.092", "forms_compared_with_outer_waters": {"about": "Each is from its own search, and as DFT left it. Their free energies are by ωB97M-V and the learned potential's vibrations, and are unsure by about 10 kJ/mol. ", "forms": [{"form": "[Zn(C₇H₆N₂)(OH)(H₂O)₂]⁺", "spin": "singlet", "shape": "tetrahedral", "donors": {"ring N of C₇H₆N₂": 1, "H₂O": 2, "OH": 1}, "the_ligands'_movable_protons_are_on": {"ring N": 1}, "free_energy_kJ_per_mol": 0}, {"form": "[Zn(C₇H₆N₂)(OH)(H₂O)₃]⁺", "spin": "singlet", "shape": "trigonal bipyramidal", "donors": {"ring N of C₇H₆N₂": 1, "OH": 1, "H₂O": 3}, "the_ligands'_movable_protons_are_on": {"ring N": 1}, "free_energy_kJ_per_mol": 2}, {"form": "[Zn(C₇H₆N₂)(OH)(H₂O)₄]⁺", "spin": "singlet", "shape": "octahedral", "donors": {"ring N of C₇H₆N₂": 1, "OH": 1, "H₂O": 4}, "the_ligands'_movable_protons_are_on": {"ring N": 1}, "free_energy_kJ_per_mol": 8}, {"form": "[Zn(C₇H₅N₂)(H₂O)₅]⁺", "spin": "singlet", "shape": "octahedral", "donors": {"ring N of C₇H₅N₂": 1, "H₂O": 5}, "free_energy_kJ_per_mol": 14}]}, "its_clusters_with_outer_waters": [{"hydrogen_bonds_given_to_the_outer_waters": 5, "hydrogen_bonds_taken_from_them": 3, "ωB97M-V_charge_on_them_e": 0.18, "B3LYP-D4_bonds_to_the_centre_Å": {"ring N of C₇H₆N₂": [2.0], "OH": [1.938], "H₂O": [2.02, 2.028]}, "ωB97M-V_chemical_potential_less_that_with_no_outer_waters_kJ_per_mol": -35.0}], "the_first_cluster's_B3LYP-D4_atoms_Å": "Zn 0.000 0.000 0.000; C -0.256 0.689 -4.169; C -0.627 0.275 -5.453; C -1.305 -0.939 -5.547; C -1.604 -1.711 -4.402; C -1.233 -1.297 -3.125; C -0.548 -0.079 -3.019; N -0.048 0.596 -1.909; C 0.510 1.710 -2.371; N 0.412 1.810 -3.708; H -0.395 0.876 -6.333; H -1.614 -1.302 -6.530; H -2.139 -2.656 -4.524; H -1.462 -1.892 -2.240; H 0.993 2.464 -1.752; O 0.091 -2.018 -0.005; O -1.262 0.519 1.376; O 1.775 0.809 0.557; H 0.775 2.596 -4.280; H 0.442 -2.368 0.860; H 0.661 -2.383 -0.738; H -2.116 0.082 1.241; H 2.082 0.692 1.504; H 2.528 0.626 -0.073; O 0.995 -2.699 2.409; H 0.577 -1.971 2.932; H 0.685 -3.550 2.799; O 0.198 -5.136 3.411; H -0.749 -5.306 3.288; H 0.338 -5.226 4.368; O 3.666 0.346 -1.258; H 3.858 -0.621 -1.184; H 3.234 0.456 -2.119; O 2.026 3.416 3.437; H 2.844 3.928 3.529; H 1.732 3.562 2.501; O 1.627 -2.908 -2.006; H 2.536 -2.724 -1.662; H 1.501 -2.289 -2.742; O 3.640 -2.396 1.841; H 2.692 -2.535 2.094; H 4.135 -3.079 2.317; O 4.016 -2.320 -0.822; H 4.835 -2.786 -1.050; H 3.910 -2.409 0.165; O -1.542 3.151 1.164; H -1.493 2.151 1.238; H -2.051 3.322 0.358; O 2.361 0.677 3.132; H 1.502 0.291 3.421; H 2.289 1.641 3.334; O -0.109 -0.470 3.529; H -0.678 -0.420 4.310; H -0.628 -0.074 2.760; O 1.163 3.550 0.840; H 0.179 3.488 0.921; H 1.432 2.631 0.627; O 1.376 3.919 -5.319; H 2.331 4.069 -5.243; H 0.978 4.780 -5.110"}], "run_times": ["a search by a learned potential (OrbMol-v2, with a cheap continuum), with single points by B3LYP-D4 in C-PCM water in PySCF, 3 runs (3 to 22 atoms): 18 to 226 s each on 8 vCPUs (AMD EPYC).", "relaxation of the likeliest forms by B3LYP-D4 in C-PCM water, in PySCF (19 atoms): 412 s on 8 vCPUs (AMD EPYC).", "a search by a learned potential (OrbMol-v2, with a cheap continuum), with single points and forces by B3LYP-D4 in C-PCM water in PySCF, 2 runs (19 to 30 atoms): 164 to 1,618 s each on 8 vCPUs (AMD EPYC).", "relaxation of the likeliest forms by B3LYP-D4 in C-PCM water, in PySCF, 2 runs (3 to 14 atoms): 17 to 66 s each on 4 vCPUs (AMD EPYC).", "vibrations by B3LYP-D4 in C-PCM water, in PySCF, 2 runs (3 to 14 atoms): 5 to 359 s each on 4 vCPUs (AMD EPYC).", "def2-TZVPD single points in PySCF, in four functionals in SMD water, and in ωB97M-V also in C-PCM and a vacuum, 6 runs (3 to 24 atoms): 11 to 1,099 s each on 4 vCPUs (AMD EPYC, Intel Xeon).", "vibrations by B3LYP-D4 in C-PCM water, in PySCF, 5 runs (16 to 30 atoms): 155 to 1,736 s each on 16 vCPUs (AMD EPYC).", "a search of outer waters by a learned potential (OrbMol-v2, with a cheap continuum), 10 runs (50 to 66 atoms): 613 to 1,858 s each on 32 vCPUs (AMD EPYC, Intel Xeon).", "relaxation with outer waters by B3LYP-D4 in C-PCM water, in PySCF, 7 runs (50 to 60 atoms): 504 to 1,293 s each on 16 vCPUs (AMD EPYC).", "vibrations with outer waters by B3LYP-D4 in C-PCM water, in PySCF, 15 runs (50 to 60 atoms): 991 to 2,876 s each on 32 vCPUs (AMD EPYC, Intel Xeon).", "def2-TZVPD single points in PySCF, in three functionals in SMD water, 6 runs (50 to 55 atoms): 923 to 1,275 s each on 16 vCPUs (AMD EPYC, Intel Xeon).", "relaxation of the likeliest forms by B3LYP-D4 in C-PCM water, in PySCF (30 atoms): 1,083 s on 16 vCPUs (AMD EPYC).", "def2-TZVPD single points in PySCF, in four functionals in SMD water, and in ωB97M-V also in C-PCM and a vacuum, 3 runs (27 to 30 atoms): 558 to 1,733 s each on 8 vCPUs (AMD EPYC).", "a search for forms with more bound waters by a learned potential (OrbMol-v2, with a cheap continuum), with single points by B3LYP-D4 in C-PCM water in PySCF (30 atoms): 142 s on 8 vCPUs (AMD EPYC).", "relaxation with outer waters by B3LYP-D4 in C-PCM water, in PySCF, 3 runs (63 to 66 atoms): 980 to 1,052 s each on 32 vCPUs (AMD EPYC, Intel Xeon).", "def2-TZVPD single points in PySCF, in three functionals in SMD water, 4 runs (60 to 66 atoms): 1,178 to 1,479 s each on 32 vCPUs (AMD EPYC)."]}